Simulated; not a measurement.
{"formula": "Ti2MnFe", "space_group": "Fm-3m", "property": "Bader charges", "method": {"name": "r²SCAN, with Bader's analysis of the density", "program": "our DFT code", "known_error": "In our tests on over 100 crystals, our DFT code's and VASP's mean charges of an element differed by 0.01 e in the median, and by about 0.3 e at most, in perchlorates, where our DFT code's match a calculation with all the electrons."}, "notes": ["A Bader charge is not an oxidation state: in a salt it's usually smaller, and in an alloy it also counts how the atoms share the space.", "Our own script averages the atoms' charges, and gives any maximum of the density on a bond between two like atoms of a non-metal or metalloid to those atoms.", "Electrons between the atoms, as in an electride, count as an atom's unless the density has a maximum there.", "The remaining notes are on the crystal's structure and ground state.", "r²SCAN puts the magnetic metals Cr, Fe and Co too low in energy beside many of their compounds, so one that has been made can seem unstable, most of all where that element is among its competing phases.", "r²SCAN can give a metal moments that are too large, or that the real one lacks, and can choose the wrong order."], "structure": {"cell": {"a": 6.085}, "sites": [["Ti", "8c", 0.25, 0.25, 0.25], ["Mn", "4a", 0, 0, 0], ["Fe", "4b", 0.5, 0.5, 0.5]], "relaxed_in": "r²SCAN", "starting_structure": "a calculated one from the Open Quantum Materials Database"}, "values": {"mean_charges_e": {"Ti": 1.11, "Mn": -0.98, "Fe": -1.24}, "mean_basin_volumes_Å3": {"Ti": 10.7, "Mn": 17.2, "Fe": 17.6}}, "ground_state": {"method": "r²SCAN", "program": "our DFT code", "energy_above_hull_meV_per_atom": 24, "magnetic_order": "ferrimagnetic"}, "run_times": {"this_property": ["Our DFT code, r²SCAN single point with Bader charges (4 atoms, 16×16×16 k-mesh, spin-polarised): 42 s on 4 vCPUs (AMD EPYC)."]}}